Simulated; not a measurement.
{"formula": "BaGaB4O8(OH)·H2O", "space_group": "P-1", "property": "refractive index and optical absorption", "method": {"name": "r²SCAN by independent particles, moved to HSE06's gap, without excitons, local fields, phonons or spin–orbit coupling", "program": "dft", "known_error": "In our tests on 54 crystals with direct gaps over 1.2 eV, it missed the refractive index measured below the gap by 3% on average, while Abbe numbers were about a quarter too high, and absorption near the edge was often only half the measured."}, "notes": ["The onsets share the error of HSE06's gap. In our tests on 19 crystals other than halides to which it gave over 6 eV, HSE06 missed the measured gap, mostly an edge of absorption, by 0.65 eV on average, and was usually too narrow.", "The remaining notes are on the crystal's structure and ground state.", "The gap in r²SCAN is typically 20 to 30% too narrow, by our tests."], "structure": {"cell": {"a": 7.093, "b": 7.145, "c": 9.865, "alpha": 106.93, "beta": 91.07, "gamma": 119.22}, "sites": [["Ba", "2i", 0.0791, 0.2935, 0.2065], ["Ga", "2i", 0.3918, 0.9098, 0.1185], ["H", "2i", 0.142, 0.33, 0.5281], ["H", "2i", 0.1519, 0.1062, 0.4703], ["H", "2i", 0.3786, 0.8253, 0.4042], ["B", "2i", 0.0633, 0.2513, 0.8556], ["B", "2i", 0.2996, 0.6002, 0.7942], ["B", "2i", 0.3745, 0.7619, 0.5902], ["B", "2i", 0.4423, 0.3664, 0.8455], ["O", "2i", 0.0895, 0.4311, 0.8207], ["O", "2i", 0.086, 0.1854, 0.4459], ["O", "2i", 0.1179, 0.8904, 0.1025], ["O", "2i", 0.2334, 0.2042, 0.856], ["O", "2i", 0.2477, 0.5944, 0.6471], ["O", "2i", 0.3166, 0.6969, 0.4422], ["O", "2i", 0.3664, 0.8247, 0.8987], ["O", "2i", 0.3789, 0.6434, 0.1197], ["O", "2i", 0.461, 0.028, 0.3281], ["O", "2i", 0.4703, 0.5429, 0.8036]], "relaxed_in": "r²SCAN", "starting_structure": "a measured one from the Crystallography Open Database"}, "values": {"refractive_index_at_long_wavelengths": 1.6, "electronic_permittivity": 2.56, "refractive_index_at_589_nm": 1.61, "refractive_index_at_589_nm_by_polarisation": {"at 41° from c": 1.58, "at 23° from a": 1.6, "at 35° from b": 1.65}, "birefringence_at_long_wavelengths": 0.062, "birefringence_at_589_nm": 0.064, "abbe_number": 75, "onset_of_direct_absorption_at_1_per_μm_eV": 7.3, "onset_above_band_gap_eV": 0.45, "onset_of_direct_absorption_at_10_per_μm_eV": 8.26, "direct_absorption_at_589_nm_per_μm": 0, "efficiency_of_an_ideal_solar_cell_0.5_μm_thick_by_direct_absorption_percent": 0.0}, "ground_state": {"method": "r²SCAN", "program": "dft", "energy_above_hull_meV_per_atom": 1, "magnetic_order": "none"}, "notes_on_the_results": {"notes": ["Every transition is moved up by 1.16 eV, which makes the least direct gap 6.84 eV, as in HSE06. That is also its band gap.", "The transition across r²SCAN's least direct gap, at Γ, is forbidden or nearly so: its Kane energy 2|p|²/m is under 0.01 eV. The first transition at that point whose mean Kane energy is 1 eV or more lies 1.14 eV higher.", "Direct absorption that is under 1 per μm, but can still matter in a thick piece, begins at the least direct gap of 6.84 eV.", "Some polarisation reaches 1 per μm at 7.26 eV, and at 7.65 eV all of them do, a spread of 0.39 eV. The first polarisation lies at 12° from c and the last at 32° from b, 85° apart.", "Up to 14 eV, the mean ε₂, smoothed by 0.1 eV, has a peak of 2.7 at 10.9 eV."]}, "run_times": {"this_property": ["HSE06 single point with band energies (38 atoms, 18 k-points, bands at 6 k-points): 28 s on 16 vCPUs (AMD EPYC).", "r²SCAN single point with independent-particle optics (38 atoms, 48 k-points, 211 bands, k·p interpolation between the k-points): 55 s on 16 vCPUs (AMD EPYC).", "r²SCAN single point with independent-particle optics (38 atoms, 48 k-points, 1 k-point for the optics, 79 empty bands): 27 s on 16 vCPUs (AMD EPYC).", "Together these used 29 vCPU-minutes."]}}